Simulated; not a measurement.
{"title": "Diffusion of Rh through Ni₂Si, by Ni vacancies", "series": ["Guests in Ni₂Si, on the Ni site", "Rh in silicides, on a metal's site"], "method": "Plane-wave PAW DFT in our DFT code, in a neutral periodic cell of the ideal crystal, of fixed size, at 0 K, with no zero-point energy or spin–orbit coupling. The learned potential PET-OMat-S 1.0 proposed starting structures, and gives none of the values. r²SCAN relaxed them with quicker settings: a 2×2×2 k-mesh, a smearing of 0.2 eV, coarser grids, larger cores for a host's late metals, and plane waves that fade out around 390 eV. r²SCAN's energies are single points at those structures, on a 7×7×6 mesh (interpolated from a coarser one) with that cutoff at 510 eV and a search for lower electronic and magnetic states, and are extrapolated from a smearing of 0.1 eV to none. PBEsol, RPBE and optB86b-vdW gave single points on the coarse mesh, with spin only where r²SCAN has moments and with those structures stretched to each one's own lattice, and take r²SCAN's correction for the mesh.", "search": "The potential found 45 forms and tried 108 paths between them. r²SCAN then made 38 relaxations, screened the saddles that could matter by single points, and made 18 climbing-image elastic bands, from bent starts. No saddle's vibrations were calculated. The search allows one vacancy, within 4.6 Å of the guest, and at most one host atom on a wrong site, so it leaves out clusters of vacancies. This is diffusion through the perfect lattice, while in a real film grain boundaries are often much faster.", "definitions": "The migration barrier is the highest saddle of the lowest path found on which the guest can travel without end, over the defect's lowest form. The pair has to travel as a whole, so the vacancy must also get round the guest, or leave it and come back. A binding energy is positive where the two attract. The activation energies are the highest saddle over the lone guest on its site, with and without the cost of making the vacancy, and hold at low temperature while few guests are paired. But where a vacancy costs less than the binding energy, most guests on these sites are paired in equilibrium, so the one with equilibrium vacancies counts from the pair, and equals the migration barrier. Clusters aren't allowed for. A guest that prefers another sort of site has to pay that difference too. A removed host atom goes to a reservoir at either of two limits. Each is where the host meets that pure element (face-centred cubic Ni; diamond-cubic Si) or, if that comes first, where the other element's vacancies cost nothing. Each method has its own limits, which are named as in r²SCAN. These are outer bounds, which ignore antisites, the host's other compounds and any that the guest would form. A relaxation volume is by how much the defect would swell the crystal at a fixed shape (which the bulk modulus also assumes), and directions are on the conventional cell's three axes.", "known_errors": "Against measurements, the main method's activation energies with equilibrium vacancies, taken at a pure element's chemical potential or midway between the two and not at these records' narrower limits, were 51% off on average (2.25 eV, and at worst 101% too high, for Mo in MoSi₂) for 10 cases in TiC, ZrC, NbC, NiAl, MoSi₂, TiSi₂, CoSi₂ and TiN, and 9 were too high. That misses our mark for the values. The other functionals erred alike. The cell's size and the search's limits explain a part. The rest, which wasn't tested, is probably that real samples are off stoichiometry, and diffuse by clusters of defects or along boundaries. So diffusion in a real film may be many decades faster. The barrier wasn't checked apart from the other terms. In tests, a final mesh 1.6 times as dense moved 9 barriers by 0.01 eV on average (0.4% of their size, and 0.03 eV at most), and 21 vacancies' formation energies by 0.03 eV on average (1.4% of their size, and 0.13 eV at most). Cells of twice the size moved 14 barriers by 0.09 eV on average (3.0% of their size, and 0.39 eV at most), and 12 vacancies' formation energies by 0.07 eV on average (2.3% of their size, and 0.29 eV at most). VASP in our DFT code's place moved 7 barriers by 0.01 eV on average (0.3% of their size, and 0.02 eV at most), and 4 vacancies' formation energies by 0.01 eV on average (0.3% of their size, and 0.02 eV at most). The search can miss a lower path or form. Of 53 routes that a test searched again, twice as hard and with other potentials, 4 ended with a saddle or a resting form over 0.1 eV lower, and 2 with one that much higher, by up to 23% of the barrier. Binding energies are less sure in proportion. The denser mesh moved 7 of them by 0.03 eV on average (9% of their size, and 0.06 eV at most), and the larger cells moved 10 by 0.04 eV (10%, and 0.14 eV at most).", "host": {"name": "Ni₂Si", "structure": "Co₂Si type", "space_group": "Pnma (62)", "r²SCAN lattice constants, Å": [4.93, 3.698, 7.01], "r²SCAN bulk modulus, GPa": 219, "supercell": "96 sites, at least 10.19 Å from their images", "formation energy, eV per atom": {"r²SCAN": -0.53, "PBEsol": -0.62, "RPBE": -0.51, "optB86b-vdW": -0.54}, "r²SCAN mean Bader charges, e": {"Ni": -0.28, "Si": 0.56}, "r²SCAN chemical potentials, in eV from the pure elements'": {"Ni-rich": {"Ni": 0.0, "Si": -1.58}, "Si-rich": {"Ni": -0.79, "Si": 0.0}}}, "values": {"migration barrier, eV": {"r²SCAN": 1.29, "PBEsol": 1.24, "RPBE": 1.11, "optB86b-vdW": 1.16}, "vacancy's formation energy, eV": {"against pure Ni": {"r²SCAN": 1.15, "PBEsol": 1.26, "RPBE": 1.13, "optB86b-vdW": 1.16}, "Ni-rich": {"r²SCAN": 1.15, "PBEsol": 1.26, "RPBE": 1.13, "optB86b-vdW": 1.16}, "Si-rich": {"r²SCAN": 0.36, "PBEsol": 0.32, "RPBE": 0.36, "optB86b-vdW": 0.36}}, "activation energy with equilibrium vacancies, eV": {"Ni-rich": {"r²SCAN": 2.3, "PBEsol": 2.44, "RPBE": 2.15, "optB86b-vdW": 2.26}, "Si-rich": {"r²SCAN": 1.51, "PBEsol": 1.51, "RPBE": 1.38, "optB86b-vdW": 1.46}}, "binding energy of the lowest pair, eV": {"r²SCAN": 0.14, "PBEsol": 0.05, "RPBE": 0.09, "optB86b-vdW": 0.06}, "activation energy at a fixed concentration of vacancies, eV": {"r²SCAN": 1.15, "PBEsol": 1.19, "RPBE": 1.02, "optB86b-vdW": 1.1}, "the path's highest hop that moves the guest": {"in which": "the guest moves 2.4 Å", "its top over the lowest pair, eV": {"r²SCAN": 1.21, "PBEsol": 1.18, "RPBE": 1.06, "optB86b-vdW": 1.13}}, "directions": "That barrier is for travel along [0 1 0] or any equivalent. A vacancy that goes further than 4.6 Å from the guest wasn't tried, and might open more directions at that barrier.", "migration barrier within the (1 0 0) plane or any equivalent (an upper bound), eV": {"r²SCAN": 1.89, "PBEsol": 1.73, "RPBE": 1.67, "optB86b-vdW": 1.73}, "migration barrier in all three dimensions (an upper bound), eV": {"r²SCAN": 2.13, "PBEsol": 2.15, "RPBE": 1.8, "optB86b-vdW": 1.95}, "agreement": "r²SCAN, PBEsol, RPBE and optB86b-vdW put the migration barrier from 1.11 to 1.29 eV, a spread of 14% of r²SCAN's value."}, "rates": {"about": "Each is log₁₀ of a rate in s⁻¹, as ν exp(−E/kT) with that functional's energy. ν is 4.1 THz, the frequency in a sine-shaped well of the limiting hop's r²SCAN height, length and mass. That leaves out the entropy and the number of equivalent hops, which can add two or more decades, and an error of 0.1 eV is 0.75 decades at 400 °C.", "one pair's passages over the highest saddle": {"100 °C": {"r²SCAN": -4.8, "PBEsol": -4.1, "RPBE": -2.4, "optB86b-vdW": -3.0}, "400 °C": {"r²SCAN": 3.0, "PBEsol": 3.3, "RPBE": 4.3, "optB86b-vdW": 4.0}, "800 °C": {"r²SCAN": 6.6, "PBEsol": 6.8, "RPBE": 7.4, "optB86b-vdW": 7.2}}}, "the lowest form, in r²SCAN": {"form": "The guest is on a site of Ni, 0.08 Å from its centre. Empty site: Ni (2.5 Å from the guest).", "guest's nearest atoms' distances, Å": {"Si": [2.35, 2.35, 2.41, 2.6, 2.6], "Ni": [2.62, 2.62, 2.64, 2.65, 2.65, 2.73, 2.73]}, "guest's Bader charge, e": -0.72, "guest's Bader volume, Å³": 15.7, "guest's moment, μB": 0.0, "relaxation volume, Å³": 0.6, "atoms around the guest (x y z from it, Å)": "Si -1.34 1.85 -0.55; Si -1.34 -1.85 -0.55; Si 0.97 0.00 -2.21; Si 1.26 -1.85 1.32; Si 1.26 1.85 1.32; Ni 1.55 1.87 -0.97; Ni 1.55 -1.87 -0.97; Ni 0.69 0.00 2.55; Ni 2.56 0.00 0.69; Ni -1.95 0.00 -1.80; Ni -1.03 1.85 1.72; Ni -1.03 -1.85 1.72; Si -1.59 0.00 2.92; Ni -0.39 1.81 -2.77; Ni -0.39 -1.81 -2.77"}, "the highest saddle, in r²SCAN": {"on a hop in which": "an atom of Ni moves 2.37 Å", "that atom's nearest atoms' distances, Å": {"Si": [2.19, 2.19, 2.24], "Ni": [2.4, 2.4, 2.47, 2.7]}, "guest's nearest atoms' distances, Å": {"Si": [2.37, 2.37, 2.41, 2.57, 2.59], "Ni": [2.59, 2.61, 2.61, 2.62, 2.64, 2.65, 2.7, 2.73]}, "guest's Bader charge, e": -0.74, "guest's Bader volume, Å³": 14.9, "guest's moment, μB": 0.0, "relaxation volume, Å³": 2.8, "atoms around the guest (x y z from it, Å)": "Si -1.33 1.86 -0.59; Si -1.24 -1.94 -0.56; Si 0.94 -0.01 -2.22; Si 1.25 -1.80 1.34; Si 1.25 1.86 1.30; Ni 1.46 -1.91 -0.97; Ni 2.53 0.03 0.66; Ni 1.49 1.90 -1.01; Ni -2.53 0.07 0.70; Ni -1.94 -0.04 -1.79; Ni 0.67 0.03 2.57; Ni -1.18 -1.73 1.71; Ni -1.03 1.87 1.71; Ni -0.43 1.79 -2.80; Ni -0.42 -1.84 -2.77; Si -1.62 0.05 2.98"}, "path": {"about": "Energies here are r²SCAN's with the quicker settings, over form A, which is the lowest with the final ones. These hops can be repeated without end, and each round advances the guest by 3.7 Å along [0 1 0] on average.", "forms": {"A": {"energy, eV": 0.0, "form": "The guest is on a site of Ni, 0.08 Å from its centre. Empty site: Ni (2.5 Å from the guest)."}, "B": {"energy, eV": 0.01, "form": "The guest is on a site of Ni, 0.08 Å from its centre. Empty site: Ni (2.5 Å from the guest)."}, "C": {"energy, eV": 0.14, "form": "The guest is on a site of Ni, 0.07 Å from its centre. Empty site: Ni (4.5 Å from the guest)."}, "D": {"energy, eV": 0.13, "form": "The guest is on a site of Ni, 0.06 Å from its centre. Empty site: Ni (4.5 Å from the guest)."}, "E": {"energy, eV": 0.15, "form": "The guest is on a site of Ni, 0.06 Å from its centre. Empty site: Ni (3.7 Å from the guest)."}, "F": {"energy, eV": 0.07, "form": "The guest is on a site of Ni, 0.1 Å from its centre. Empty site: Ni (2.5 Å from the guest)."}, "G": {"energy, eV": 0.18, "form": "The guest is on a site of Ni, 0.07 Å from its centre. Empty site: Ni (2.5 Å from the guest)."}, "H": {"energy, eV": 0.15, "form": "The guest is on a site of Ni, 0.07 Å from its centre. Empty site: Ni (4.0 Å from the guest)."}, "I": {"energy, eV": 0.23, "form": "The guest is on a site of Ni, 0.03 Å from its centre. Empty site: Ni (4.6 Å from the guest)."}}, "hops": [{"from": "B", "to": "C", "in which": "an atom of Ni moves 2.47 Å", "top, eV": 1.03}, {"from": "C", "to": "D", "in which": "an atom of Ni moves 2.51 Å", "top, eV": 1.05}, {"from": "D", "to": "E", "in which": "an atom of Ni moves 2.37 Å", "top, eV": 1.26}, {"from": "E", "to": "F", "in which": "an atom of Ni moves 2.54 Å", "top, eV": 0.95}, {"from": "F", "to": "G", "in which": "the guest moves 2.4 Å", "top, eV": 1.14}, {"from": "G", "to": "H", "in which": "an atom of Ni moves 2.28 Å", "top, eV": 1.27}, {"from": "H", "to": "I", "in which": "an atom of Ni moves 2.55 Å", "top, eV": 1.24}, {"from": "I", "to": "H", "in which": "an atom of Ni moves 2.55 Å", "top, eV": 1.24}, {"from": "H", "to": "G", "in which": "an atom of Ni moves 2.28 Å", "top, eV": 1.27}, {"from": "G", "to": "F", "in which": "the guest moves 2.4 Å", "top, eV": 1.14}, {"from": "F", "to": "E", "in which": "an atom of Ni moves 2.54 Å", "top, eV": 0.95}, {"from": "E", "to": "D", "in which": "an atom of Ni moves 2.37 Å", "top, eV": 1.26}, {"from": "D", "to": "C", "in which": "an atom of Ni moves 2.51 Å", "top, eV": 1.05}, {"from": "C", "to": "B", "in which": "an atom of Ni moves 2.47 Å", "top, eV": 1.03}]}, "run_times": ["r²SCAN relaxation of the perfect supercell, in our DFT code (96 atoms): 31 s on 16 vCPUs (AMD EPYC).", "r²SCAN single points at the full cutoff, on the fine mesh with a search for lower electronic states, and on the coarse mesh, in our DFT code, 13 runs (95 to 96 atoms): 29 to 44 s each on one H100.", "single points in PBEsol, RPBE, optB86b-vdW, in our DFT code, 4 runs (95 to 96 atoms): 11 to 42 s each on one H100.", "relaxations of a reference crystal or molecule in each functional, in our DFT code, 8 runs (1 to 12 atoms): 6 to 52 s each on 8 vCPUs (AMD EPYC).", "a search for forms and paths with the learned potential PET-OMat-S 1.0, which only proposes structures (95 atoms): 427 s on 8 vCPUs (AMD EPYC).", "a stretch of the search for the lowest path, which is many r²SCAN relaxations and elastic bands, in our DFT code (95 atoms): 449 s on one H100.", "a search for single sites' forms with the learned potential PET-OMat-S 1.0, which only proposes structures, 2 runs (95 to 96 atoms): 88 to 501 s each on 4 vCPUs (AMD EPYC).", "r²SCAN relaxations of one site, in our DFT code, 2 runs (95 to 96 atoms): 165 to 171 s each on 8 vCPUs (AMD EPYC, AMD EPYC 9755)."]}